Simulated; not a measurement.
{"formula": "AgVWO6", "space_group": "P-31c", "property": "dielectric response", "method": {"name": "r²SCAN perturbation theory, at 0 K", "program": "dft", "known_error": "In our tests against measurements, in r²SCAN, electronic permittivities over 5, in transition metals' compounds, were typically 16% too high (12 crystals)."}, "notes": ["In our tests on crystals that have gaps under 1.5 eV and no Pb or Bi, the electronic permittivity was up to 40% off.", "The indices and the reflectance, at normal incidence, hold well below the gap and above the vibrations, and the polarisability is by Clausius and Mossotti's relation. A single permittivity is a mean over directions, and the single index and the reflectance follow from the mean electronic permittivity. The principal indices are listed lowest first, and the birefringence is their spread.", "Tensors have x along a and y in the plane of a and b, and a Born tensor is that of the atom at its site's listed position, with a row for each direction of the field.", "The listed frequencies are harmonic, at Γ and transverse, with each degenerate set given once, and a negative one is imaginary. Stability away from Γ wasn't calculated.", "The values leave out spin–orbit coupling.", "The remaining notes are on the crystal's structure and ground state.", "r²SCAN puts Cu's and Ag's filled d levels too high, so such a compound's gap is typically 0.8 to 1.5 eV too narrow, and can close."], "caution": "Some of these results are doubtful; see the notes after them.", "values": {"static_permittivity": null, "electronic_permittivity": 9.17, "ionic_permittivity": null, "refractive_index": 3.03, "principal_refractive_indices": [2.815, 3.129, 3.129], "birefringence": 0.315, "reflectance_below_the_gap": 0.253, "electronic_polarisability_Å3_per_formula_unit": 19.0, "static_permittivity_tensor": null, "electronic_permittivity_tensor": [[9.79, 0, 0], [0, 9.79, 0], [0, 0, 7.92]], "born_charges_e": [{"site": "Ag", "mean": 1.13, "tensor": [[1.15, -0.1, 0], [0.1, 1.15, 0], [0, 0, 1.08]]}, {"site": "V", "mean": 7.59, "tensor": [[9.11, 0, 0], [0, 9.11, 0], [0, 0, 4.55]]}, {"site": "W", "mean": 7.8, "tensor": [[9.86, 0, 0], [0, 9.86, 0], [0, 0, 3.67]]}, {"site": "O", "mean": -2.75, "tensor": [[-4.28, -1.57, 0.34], [-1.82, -2.43, -0.55], [0.02, -0.36, -1.55]]}], "infrared_active_frequencies_cm-1": [-199, 90, 105, 112, 160, 175, 241, 294, 412, 459, 475, 586, 597, 680], "permittivity_that_each_adds": null, "other_optical_frequencies_cm-1": [-197, 44, 83, 108, 165, 193, 251, 258, 267, 297, 420, 457, 465, 571, 662, 666, 667, 669, 797, 797], "highest_polar_longitudinal_frequency_cm-1": 690}, "structure": {"cell": {"a": 5.041, "c": 9.904}, "sites": [["Ag", "2b", 0, 0, 0], ["V", "2c", "1/3", "2/3", 0.25], ["W", "2d", "2/3", "1/3", 0.25], ["O", "12i", 0.0057, 0.3834, 0.1431]], "relaxed_in": "r²SCAN", "starting_structure": "a calculated one from the Alexandria database"}, "ground_state": {"method": "r²SCAN", "program": "dft", "energy_above_hull_meV_per_atom": 94, "magnetic_order": "none"}, "notes_on_the_results": {"notes": ["The least direct gap is only 0.85 eV in r²SCAN, whose gaps are usually too narrow, so the electronic permittivity and the figures that grow with it may be too large. In our tests r²SCAN's ε∞ was 7% above measurement in GaAs, but 29% in Cu₂O, whose band edge has d states.", "The static permittivity is too unsure to count as a result. A vibration at Γ is imaginary, at 199i cm⁻¹, so in r²SCAN the crystal would distort, unless zero-point motion or heat holds it. The ions' response holds only at a minimum. Moving the atoms along the vibration at 199i cm⁻¹ would lower the space group to P31c. From the electrons and the real vibrations alone, the static permittivity would be 116 in the plane of a and b and 12.3 along c, with a mean of 81.5. That leaves out a polar vibration that came out imaginary or at zero, so a real crystal's value may be far higher for a field along that vibration's dipole.", "The lowest optical vibration's kinetic energy is 62% V and 34% W, and the highest one's 100% O.", "The structure's symmetry forbids piezoelectricity."]}, "run_times": {"this_property": ["r²SCAN DFPT Γ-point phonons, permittivity and Born charges with their ground state (18 atoms, 144 k-points, further k-points of its own for the field's response): 2.5 min on 16 vCPUs (Intel Xeon)."]}}